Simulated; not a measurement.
{"material": "amorphous Al₃₉Hf₂₅Sr₂₁Y₁₅ oxide", "family": "amorphous high-κ oxides", "design": {"base": "Al", "second": "Hf", "second_percent": 25, "third": "Y", "third_percent": 15, "fourth": "Sr", "fourth_percent": 21, "nitrogen": 0}, "nominal_atomic_percent": {"Al": 15.48, "Hf": 9.92, "O": 60.32, "Sr": 8.33, "Y": 5.95}, "method": "One cell of this glass, which learned potentials quenched from the melt and DFT then relaxed. One cell's values scatter about the glass's. Springs kept the hot anions from pairing. So fast a quench leaves more disorder than a real glass has, and the composition may really crystallise or unmix. VASP then calculated the cells in r²SCAN+rVV10 at one k-point, without spin. A cell counts as relaxed if no force is over 0.15 eV/Å. A learned potential proposes how the ions follow a strain or a field, and directions in which it slides are pinned. That can leave one cell's modulus a fifth too high. The moduli are Voigt's averages, an upper bound. Neighbours are counted within 1.32 times the cation's usual distance to its three nearest anions, and their means are over the cations. The mean bond length averages each kind of bond's median. The formation energy is from the elements' crystals and molecules, whose runs had their own cutoff and k-meshes, with no correction. The electrons' responses are plain r²SCAN's. The spectrum is of independent electrons on a finer mesh, with the empty bands raised by HSE06's shift. Tauc's line is fitted where α is 30,000 to 200,000 per cm, and no gap is given where it ends well below the cells' lowest transitions. The index is at 633 nm, from ε∞ in a finite field, with that spectrum's dispersion.", "check_against_measurements": {"summary": "Against measurements on dense films and bulk glasses of oxides and oxynitrides, this method's mean error, and its root-mean-square error in a change, were: density 1% low and 5% (45 cases); Young's modulus 18% low and 21% (29 cases); index 1% high and 3% (34 cases); dielectric constant κ 3% low and 37% (76 cases); Tauc gap 13% low and 23% (31 cases, and 1 with no value). Over amorphous materials of all sorts, they were 1% high and 2% for 50 bond lengths, and 1% high and 13% for 53 coordination numbers. No formation energy or thermal conductivity was compared.", "properties": {"density": {"bar": "met", "least_change_taken_as_resolved": "12%"}, "Young's modulus": {"bar": "missed, with an error in a change of 21% (23% among films), against a bar of 11% and 64% for predicting no change", "least_change_taken_as_resolved": "26%"}, "refractive index": {"bar": "missed, with an error in a change of 4.1% among films, against a bar of 3.5% and 19% for predicting no change", "least_change_taken_as_resolved": "7%"}, "dielectric constant κ": {"bar": "missed, with an error in a change of 37% (45% among films), against a bar of 15% and 90% for predicting no change", "least_change_taken_as_resolved": "57%"}, "Tauc gap": {"bar": "missed, with an error in a change of 23%, against a bar of 9% and 39% for predicting no change", "least_change_taken_as_resolved": "26%"}, "mean bond length": {"bar": "missed, with an error in a change of 2.7% among films, against a bar of 2% and 22% for predicting no change", "least_change_taken_as_resolved": "4%"}, "mean coordination number": {"bar": "missed, with an error in a change of 13% (15% among films), against a bar of 10% and 69% for predicting no change", "least_change_taken_as_resolved": "17%"}}}, "atoms_in_the_cell": {"Al": 14, "Hf": 10, "O": 58, "Sr": 8, "Y": 6}, "density_g_per_cm3": 5.49, "youngs_modulus_gpa": 87.73, "mean_coordination": 5.553, "mean_bond_length_angstrom": 2.157, "formation_energy_ev_per_atom": -3.492, "static_dielectric_constant": 13.369, "refractive_index": 1.838, "tauc_gap_ev": 5.722, "bulk_modulus_gpa": 76.469, "shear_modulus_gpa": 33.516, "electronic_dielectric_constant": 3.299, "hse06_gap_between_levels_at_gamma_ev": 5.348, "failures": [], "structure_from_the_learned_potential": {"cubic_cell_side_angstrom": 10.942, "positions_angstrom": {"Al": [[8.103, 5.027, 6.008], [6.105, 2.089, 10.61], [10.847, 9.31, 2.424], [4.361, 1.683, 2.608], [9.751, 9.784, 7.117], [9.07, 3.177, 10.878], [5.3, 0.978, 5.463], [0.882, 4.628, 0.472], [8.459, 7.317, 8.103], [2.283, 5.827, 5.852], [6.482, 9.368, 7.137], [9.436, 10.717, 4.343], [6.706, 6.936, 10.727], [5.0, 4.236, 5.124]], "Hf": [[3.106, 6.747, 10.92], [8.113, 8.043, 2.305], [3.177, 2.626, 10.436], [2.77, 7.076, 3.337], [5.739, 7.431, 4.286], [8.499, 4.93, 2.693], [2.494, 10.494, 0.407], [9.944, 6.773, 0.227], [2.218, 3.779, 3.198], [7.47, 1.782, 2.598]], "O": [[5.646, 0.944, 3.725], [1.116, 8.254, 3.247], [8.007, 6.107, 0.743], [4.096, 0.653, 10.713], [7.225, 6.464, 3.247], [2.928, 5.594, 1.819], [1.572, 1.443, 0.072], [10.007, 1.808, 10.325], [7.022, 8.51, 0.565], [3.657, 0.507, 6.009], [4.593, 5.738, 3.835], [5.811, 1.647, 1.384], [4.977, 3.466, 10.521], [0.734, 2.494, 7.357], [3.527, 4.65, 6.214], [0.731, 3.575, 1.866], [4.207, 8.429, 3.37], [6.379, 0.785, 9.462], [9.723, 8.6, 1.041], [6.794, 3.793, 2.829], [9.61, 0.156, 6.042], [0.97, 6.443, 0.346], [6.114, 8.052, 6.066], [2.021, 4.248, 10.182], [6.755, 8.964, 3.372], [8.502, 1.268, 4.157], [3.396, 2.915, 1.612], [8.182, 9.058, 7.688], [8.777, 3.775, 7.013], [10.937, 0.021, 3.419], [5.118, 6.309, 0.243], [3.278, 0.264, 2.354], [1.604, 5.479, 4.194], [5.348, 2.66, 6.065], [4.172, 3.201, 3.805], [1.567, 2.511, 4.514], [0.791, 6.017, 6.676], [9.802, 6.49, 2.502], [7.089, 6.764, 9.033], [2.264, 10.219, 9.314], [9.159, 4.787, 4.55], [5.309, 9.044, 8.382], [3.116, 1.938, 8.552], [9.018, 3.104, 1.755], [0.64, 10.237, 1.097], [9.409, 9.017, 3.655], [8.516, 0.481, 1.517], [9.849, 7.182, 9.211], [10.781, 8.656, 6.278], [8.817, 6.534, 6.58], [10.408, 10.244, 8.647], [6.371, 5.202, 5.769], [3.181, 8.563, 0.71], [2.945, 7.377, 5.407], [2.986, 6.866, 9.026], [10.143, 4.622, 10.724], [6.296, 0.08, 6.6], [7.515, 3.086, 10.224]], "Sr": [[10.724, 4.601, 8.238], [8.473, 10.342, 10.284], [1.164, 8.208, 8.267], [2.279, 10.265, 4.406], [5.332, 9.894, 1.722], [7.213, 2.185, 7.683], [10.227, 2.538, 5.42], [4.982, 6.621, 7.728]], "Y": [[0.712, 1.024, 8.971], [10.497, 6.977, 4.977], [10.778, 1.364, 1.525], [2.793, 2.509, 6.475], [5.026, 4.552, 1.728], [4.363, 10.932, 8.594]]}}, "structure_relaxed_by_dft": {"cubic_cell_side_angstrom": 10.937, "positions_angstrom": {"Al": [[8.111, 5.033, 6.008], [6.102, 2.1, 10.597], [10.836, 9.311, 2.43], [4.353, 1.685, 2.601], [9.742, 9.777, 7.119], [9.066, 3.182, 10.877], [5.296, 0.972, 5.461], [0.886, 4.634, 0.482], [8.449, 7.308, 8.102], [2.282, 5.829, 5.859], [6.483, 9.363, 7.142], [9.422, 10.713, 4.356], [6.703, 6.916, 10.72], [5.006, 4.239, 5.111]], "Hf": [[3.103, 6.732, 10.915], [8.111, 8.042, 2.298], [3.168, 2.616, 10.436], [2.775, 7.075, 3.338], [5.751, 7.431, 4.286], [8.505, 4.929, 2.692], [2.483, 10.486, 0.404], [9.945, 6.769, 0.232], [2.221, 3.783, 3.193], [7.455, 1.783, 2.6]], "O": [[5.633, 0.943, 3.718], [1.117, 8.251, 3.242], [8.005, 6.103, 0.749], [4.089, 0.652, 10.711], [7.236, 6.463, 3.251], [2.921, 5.58, 1.822], [1.564, 1.436, 0.07], [10.002, 1.816, 10.312], [7.017, 8.496, 0.557], [3.651, 0.505, 6.01], [4.596, 5.746, 3.833], [5.795, 1.685, 1.383], [4.966, 3.469, 10.502], [0.728, 2.496, 7.346], [3.53, 4.651, 6.206], [0.729, 3.574, 1.868], [4.207, 8.433, 3.375], [6.372, 0.788, 9.457], [9.726, 8.601, 1.045], [6.798, 3.798, 2.848], [9.584, 0.166, 6.06], [0.978, 6.446, 0.334], [6.133, 8.046, 6.069], [2.021, 4.251, 10.182], [6.751, 8.965, 3.366], [8.492, 1.271, 4.158], [3.376, 2.905, 1.604], [8.177, 9.051, 7.696], [8.785, 3.783, 7.019], [10.921, 0.026, 3.426], [5.114, 6.301, 0.257], [3.268, 0.267, 2.343], [1.614, 5.482, 4.2], [5.342, 2.657, 6.054], [4.181, 3.217, 3.778], [1.582, 2.504, 4.512], [0.785, 6.008, 6.678], [9.816, 6.478, 2.484], [7.079, 6.741, 9.024], [2.261, 10.204, 9.309], [9.166, 4.796, 4.552], [5.299, 9.036, 8.377], [3.087, 1.924, 8.548], [9.006, 3.092, 1.753], [0.633, 10.239, 1.104], [9.4, 9.013, 3.657], [8.493, 0.477, 1.512], [9.837, 7.179, 9.211], [10.78, 8.666, 6.265], [8.814, 6.545, 6.57], [10.405, 10.23, 8.651], [6.378, 5.2, 5.757], [3.174, 8.552, 0.715], [2.943, 7.381, 5.416], [2.989, 6.853, 9.017], [10.141, 4.624, 10.74], [6.297, 0.073, 6.59], [7.512, 3.093, 10.22]], "Sr": [[10.743, 4.588, 8.253], [8.472, 10.34, 10.276], [1.164, 8.197, 8.255], [2.288, 10.259, 4.394], [5.326, 9.882, 1.708], [7.233, 2.172, 7.668], [10.225, 2.545, 5.412], [4.978, 6.606, 7.718]], "Y": [[0.711, 1.018, 8.959], [10.498, 6.974, 4.968], [10.775, 1.368, 1.533], [2.797, 2.512, 6.474], [5.032, 4.536, 1.725], [4.352, 10.924, 8.591]]}}, "run_times": ["melt and quench on the learned potential PET-MAD-S 1.6 (with VASP's single points, to correct its pressure), 6 runs (96 to 103 atoms): 3,875 to 7,868 s each on 4 vCPUs (AMD EPYC, Intel Xeon).", "r²SCAN+rVV10 relaxation in VASP, 6 runs (96 to 103 atoms): 320 to 438 s each on 16 vCPUs (AMD EPYC).", "r²SCAN response to a field in VASP, 4 runs (96 to 103 atoms): 824 to 2,202 s each on 16 vCPUs (AMD EPYC, Intel Xeon).", "r²SCAN+rVV10 force constants in VASP, 4 runs (96 to 103 atoms): 535 to 939 s each on 16 vCPUs (AMD EPYC).", "r²SCAN+rVV10 elastic constants in VASP, 5 runs (96 to 103 atoms): 972 to 1,246 s each on 16 vCPUs (AMD EPYC, Intel Xeon).", "HSE06 levels in VASP, 4 runs (96 to 103 atoms): 161 to 272 s each on 16 vCPUs (AMD EPYC).", "r²SCAN optical spectrum in VASP, 4 runs (96 to 103 atoms): 512 to 910 s each on 16 vCPUs (AMD EPYC).", "r²SCAN+rVV10 elastic constants in VASP, with no result: 1,290 s on 16 vCPUs (AMD EPYC)."]}